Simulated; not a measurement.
{"formula": "Tl5GaF8", "space_group": "F-43m", "property": "band gap", "method": {"name": "HSE06, without phonons or spin–orbit coupling, but for the values that name the coupling", "program": "dft"}, "notes": ["HSE06's band edges were sought on its k-mesh, at points where the ground state's bands lie at or near their edges, and where its own levels pointed to a narrower gap. So a place that symmetry doesn't fix is usually taken from those bands, and is only rough.", "The change that spin–orbit coupling makes to the gap is from HSE06 made self-consistent with it.", "In our tests on five halides of Tl or Pb, HSE06's gap with the coupling was 0.4 to 1.0 eV narrower than the measured one.", "Coordinates of k are in the reciprocal axes of the conventional cell."], "values": {"band_gap_eV": 4.65, "gap_type": "indirect", "valence_top_at": "W", "conduction_bottom_at": "L", "least_direct_gap_eV": 4.76, "least_direct_gap_at": "near k = (0.63, 0.49, 0.37)", "band_gap_with_spin_orbit_eV": 4.51, "least_direct_gap_with_spin_orbit_eV": 4.61}, "structure": {"cell": {"a": 10.837}, "sites": [["Tl", "4a", 0, 0, 0], ["Tl", "16e", 0.6236, 0.6236, 0.6236], ["Ga", "4c", 0.25, 0.25, 0.25], ["F", "16e", 0.3446, 0.3446, 0.3446], ["F", "16e", 0.8568, 0.8568, 0.8568]], "relaxed_in": "r²SCAN", "starting_structure": "a calculated one from the Alexandria database"}, "ground_state": {"method": "r²SCAN", "program": "dft", "energy_above_hull_meV_per_atom": 94, "band_gap_eV": 3.99, "band_gap_with_spin_orbit_eV": 3.85, "magnetic_order": "none"}, "notes_on_the_results": {"on_the_method": {"known_error": "In our tests on ten ionic halides to which it gave 4 to 6 eV, HSE06 was 1.1 to 2.6 eV narrower than the measured band gap."}}, "run_times": {"this_property": ["HSE06 single point with band energies, 2 runs (14 atoms, 16 k-points): 8 s (bands at 3 k-points) and 20 s (bands at 4 k-points) on 16 vCPUs.", "HSE06+SOC single point with band energies (14 atoms, 16 k-points, bands at 4 k-points): 63 s on 16 vCPUs (AMD EPYC).", "Together these used 24 vCPU-minutes."]}}